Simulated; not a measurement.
{"formula": "AuF2", "space_group": "Cmce", "property": "Mössbauer parameters", "of": {"nucleus": "197Au"}, "method": {"name": "r²SCAN+rVV10", "program": "dft", "known_error": "Those of linear gold(I) were 11 to 38% too small, and those of square-planar gold(III) up to 1.9 mm/s off, most of all where the measured one is near zero. These runs use the DFT code's usual PAW data, as the ground state did."}, "notes": ["The hyperfine field rests on the calculated magnetic order, leaves out its orbital and dipolar parts, which can be as large, and isn't given as a value. It has hardly been tested at this nucleus, and may be several times off.", "Spin–orbit coupling is left out, which can move the gradients at and beside Au. In our tests it moved some heavy elements' by next to nothing, and Bi's in Bi₂Se₃ by over half.", "The gradients are those of the magnetic state, whose order, uneven filling of the orbitals or slight distortion can give a site a gradient or an asymmetry that the structure's symmetry forbids.", "The line was fitted to shifts from −1.47 to +2.45 mm/s, so one outside that range may be further off.", "The remaining notes are on the crystal's structure and ground state.", "Without a U, the gap in r²SCAN+rVV10 of a compound with moments on an open d shell can be several times too narrow.", "With spin–orbit coupling a gap in r²SCAN+rVV10 is usually too narrow, so it needn't be nearer the real one than the gap without.", "r²SCAN+rVV10 can choose the wrong magnetic order, or give one to a crystal that really has none."], "values": {"sites": {"Au": {"isomer_shift_mm_per_s": null, "quadrupole_splitting_mm_per_s": -0.86, "Vzz_1e21_V_per_m2": -7.8, "asymmetry": 0.45, "Vzz_axis": "at 78° to its shortest bond (to F)", "contact_hyperfine_field_T": null}}}, "structure": {"cell": {"a": 5.908, "b": 5.922, "c": 5.088}, "sites": [["Au", "4a", 0, 0, 0], ["F", "8e", 0.25, 0.1309, 0.25]], "relaxed_in": "r²SCAN+rVV10", "starting_structure": "a calculated one from the Alexandria database"}, "ground_state": {"method": "r²SCAN+rVV10", "program": "dft", "energy_above_hull_meV_per_atom": 71, "magnetic_order": "antiferromagnetic"}, "notes_on_the_results": {"notes": ["The parameters are for atoms at rest. Velocities are for the γ ray of 77.3 keV. The splitting has the sign of eQVzz, for the ground level's tabulated quadrupole moment Q of +547 mb (Stone, IAEA, INDC(NDS)-0833, 2021).", "At Au the isomer shift comes out as −4.99 mm/s.", "At Au the calculation gives a contact hyperfine field of size 178.6 T.", "By Löwdin's projections in the DFT code, Au's d orbitals hold 9.24 electrons, and dxy + dx²−y² − (dxz + dyz)/2 − dz² is −0.48, with z along the axis of Vzz. These counts move charge from anions to cations, so they compare only between sites with like neighbours, and to about 0.03 electron. A positive imbalance makes Vzz more positive, but uneven p orbitals, which aren't counted, often outweigh it.", "The isomer shift is against a source in Pt, from the density at the nucleus by a straight line that is fitted to the measured shifts of 12 sites. It misses those by nearly a fifth of their range, so the shift isn't given as a value.", "The remaining notes are on the crystal's structure and ground state.", "The crystal's relaxation began in space group Pbca with 12 atoms in the primitive cell, and ended within 0.03 Å of the higher symmetry of space group Cmce."]}, "run_times": {"this_property": ["r²SCAN+rVV10 single point with electric field gradients (12 atoms, 240 k-points, spin-polarised): 61 s on 4 vCPUs (Intel Xeon).", "r²SCAN+rVV10 single point (12 atoms, 240 k-points, spin-polarised): 37 s on 16 vCPUs (Intel Xeon).", "Together these used 14 vCPU-minutes."]}}